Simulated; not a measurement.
{"formula": "Ba2Ag3AuBi4", "space_group": "P-4m2", "property": "relaxed structure and formation energy", "method": {"name": "r²SCAN+rVV10", "program": "our DFT code"}, "notes": ["A learned potential took the relaxation's first steps, and DFT finished it. No distortion of lower symmetry was looked for, except any that an order of spins or orbitals brings, so the crystal may be unstable against one.", "The hull is built from a list of measured and predicted phases of these elements, in the same method. Most of those were relaxed by a learned potential and then loosely by DFT, which in a few left the potential's cell as it was.", "In our tests the cohesive energies of 22 transition metals missed by 0.4 eV per atom on average, and a compound carries its elements' errors in proportion.", "Without spin–orbit coupling, which lowers free atoms of Tl, Pb, Bi and Po, the cohesive energy is too high.", "The states at the Fermi level are averaged over about 0.1 eV.", "A label such as Ag1 counts that element's sites, in the structure's order.", "The formation energy is relative to bcc Ba, fcc Ag, fcc Au and rhombohedral Bi.", "Our list of phases has no other structure of this formula, so none was compared."], "values": {"formation_energy_eV_per_atom": -0.48, "energy_above_hull_meV_per_atom": 40, "cohesive_energy_eV_per_atom": 3.28, "band_gap_eV": 0.0, "states_at_fermi_level_per_eV_per_atom": 0.34, "unenhanced_sommerfeld_coefficient_mJ_per_K2_per_mol_of_atoms": 0.8, "density_g_per_cm3": 9.43, "volume_Å3_per_atom": 28.73, "magnetic_order": "none", "formation_energy_with_spin_orbit_eV_per_atom": -0.463, "band_gap_with_spin_orbit_eV": 0.0, "states_at_fermi_level_with_spin_orbit_per_eV_per_atom": 0.36, "dimensions_of_bonding": 3, "is_polar": false, "nearest_neighbours_Å": {"Ag–Bi": 2.78, "Au–Bi": 2.9, "Ba–Ag": 3.7}, "neighbours": {"Ba": "6 Ag (2 at 3.70 and 4 at 3.82 Å), 2 Au at 3.70 Å and 8 Bi (4 at 3.72 and 4 at 3.98 Å) [1 more Bi at 4.25 Å]", "Ag1": "4 Bi at 2.90 Å, 4 Au at 3.50 Å and 4 Ba at 3.70 Å", "Ag2": "5 Bi (1 at 2.78 and 4 at 2.93 Å) and 4 Ba at 3.82 Å", "Au": "4 Bi at 2.90 Å, 4 Ag at 3.50 Å and 4 Ba at 3.70 Å", "Bi1 and Bi2": "4 Ag at 2.93 Å, 4 Bi at 3.50 Å and 4 Ba at 3.98 Å [distorted cuboctahedron]", "Bi3": "3 Ag (1 at 2.78 and 2 at 2.90 Å), 2 Au at 2.90 Å and 4 Ba at 3.72 Å [1 more Ba at 4.25 Å]"}, "lowest_mixture_of_other_formulas": [{"formula": "BaBi2", "space_group": "P2_1/m", "share_of_atoms": 0.3, "formation_energy_eV_per_atom": -0.817, "structure_is_by_analogy": true}, {"formula": "BaAuBi", "space_group": "P6_3/mmc", "share_of_atoms": 0.3, "formation_energy_eV_per_atom": -0.918}, {"formula": "Ag", "share_of_atoms": 0.3}, {"formula": "Bi", "share_of_atoms": 0.1}], "energy_above_that_mixture_meV_per_atom": 40}, "structure": {"cell": {"a": 4.95, "c": 11.722}, "sites": [["Ba", "2g", 0, 0.5, 0.2345], ["Ag", "1a", 0, 0, 0], ["Ag", "2g", 0, 0.5, 0.6342], ["Au", "1b", 0.5, 0.5, 0], ["Bi", "1c", 0.5, 0.5, 0.5], ["Bi", "1d", 0, 0, 0.5], ["Bi", "2g", 0, 0.5, 0.8717]], "relaxed_in": "r²SCAN+rVV10", "before_relaxation": {"source": "a calculated one from the Alexandria database", "space_group": "P-4m2", "cell": {"a": 5.078, "c": 11.728}, "sites": [["Ba", "2g", 0, 0.5, 0.2368], ["Ag", "1a", 0, 0, 0], ["Ag", "2g", 0, 0.5, 0.6318], ["Au", "1b", 0.5, 0.5, 0], ["Bi", "1c", 0.5, 0.5, 0.5], ["Bi", "1d", 0, 0, 0.5], ["Bi", "2g", 0, 0.5, 0.8735]]}}, "notes_on_the_results": {"notes": ["The values with spin–orbit coupling rest on a further run, with no atom moved. All the others leave it out. In our tests on six compounds, our DFT code and VASP differed by 0.01 eV per atom on average in the coupling's effect on the formation energy. The coupling's change in the states at the Fermi level is only rough, above all near a band's edge, since its tetrahedra aren't corrected for the bands' curvature.", "No lower state came from starting with parallel spins."], "on_the_method": {"known_error": "On compounds with a large volume per atom in our tests, it missed measured formation enthalpies by 0.06 eV per atom and volumes by 1.7% on average. Its competing phases and elements may have used any of our builds. Put on one zero, their energies agreed within 0.13 meV per atom in nine of ten, but about one magnetic run in fifty ended in another state."}}, "run_times": {"relaxation_and_ground_state": ["The learned potential PET-MAD, first guess at the structure, which DFT may not use (10 atoms): 14 s on 4 vCPUs (AMD EPYC).", "Our DFT code, r²SCAN+rVV10 single point, 5 runs (10 atoms): from 14 s (100 k-points, light settings) to 30 s (294 k-points) on 4 vCPUs (AMD EPYC), summing to 1.8 min.", "Our DFT code, r²SCAN+rVV10 relaxation, 2 runs (10 atoms): 16 s (128 k-points, 6 steps) and 20 s (294 k-points, 5 steps) on 16 vCPUs (AMD EPYC).", "Our DFT code, r²SCAN+rVV10 single point with band energies (10 atoms, 192 k-points, bands at 102 k-points): 25 s on 16 vCPUs (AMD EPYC).", "Our DFT code, r²SCAN+rVV10 single point with density of states (10 atoms, 64 k-points, 512-point k-mesh for the density of states): 15 s on 16 vCPUs (AMD EPYC).", "Our DFT code, r²SCAN+rVV10+SOC single point with density of states (10 atoms, 64 k-points, 512-point k-mesh for the density of states): 37 s on 16 vCPUs (AMD EPYC).", "Together these used 38 vCPU-minutes."]}}